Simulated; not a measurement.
{"material": "amorphous SiO₂/largely crystalline HfO₂ with an oxide layer of 50% La and 50% Pa", "family": "dipole layers between amorphous silica and largely crystalline hafnia", "design": {"dopant": "La", "codopant": "Pa", "share": 50}, "added_cations_1e14_per_cm2": {"La": 3.63, "Pa": 3.63}, "method": "Learned potentials made this structure. NEP89 quenched the two films, and PET-MAD relaxed them, and then, with every mass set to 25 u, melted the middle of the stack at 5000 K, held it at 3200 K for 4.5 ps, cooled it to 1400 K in 9 ps and then to 100 K, and relaxed it. r²SCAN at 500 eV (PAW, Γ point, dipole correction) then relaxed it for up to 12 steps, towards 0.12 eV/Å. Atoms tagged 0 stayed where the potentials put them, and those tagged 2 moved as one body. The undoped stacks' and crystalline oxides' values were calculated beforehand in the DFT code, with the same PAW files. A threshold shift is the vacuum step of a blank, which is the same stack with a layer of HfO₂, less this stack's.", "check_against_measurements": "This method missed its check: for six elements, differences between mean shifts were 0.32 V off, where 0.25 was allowed and predicting no change gives 0.44. That supports a large change's direction, and not its size. The other quantities are unchecked. No measured shift was compared for Pa.", "limits": "There is no silicon channel, gate metal or fixed charge, and the layer was put at the interface by hand. The potentials have no explicit long-range electrostatics. PET-MAD's energies favour large dipoles more than r²SCAN's do, so it probably exaggerates differences between layers. The slab's free faces can set its gap. The melt's height is fixed by an assumed volume for each oxide, which the added thickness mostly repeats.", "note": "This is one small glass. Its step scatters from glass to glass by 0.6 to 1.2 V, depending on the layer, so only the mean of many is a prediction. A state's shares are as the DFT code divides it among the atoms, and another division would give other shares.", "zero_of_the_shifts": "The blank only adds HfO₂ to HfO₂, which should shift nothing, yet its vacuum step lies 0.26 ± 0.05 V from that of the stack with no layer, for an unknown cause. So the zero of these shifts is unsure by about that much, and those from the blank were mostly more negative than the measured ones.", "threshold_shift_of_all_cells_V": {"mean": -0.387, "standard_error": 0.07, "cells": 128, "mean_from_the_stack_with_no_layer": -0.122}, "r2SCAN": {"vacuum_step_hafnia_less_silica_eV": -1.468, "slab_gap_eV": 3.1, "highest_filled_state_shares": {"O": 0.95, "Si": 0.0, "Hf": 0.04, "Pa": 0.0, "La": 0.0}, "lowest_empty_state_shares": {"O": 0.12, "Si": 0.0, "Hf": 0.01, "Pa": 0.86, "La": 0.01}, "threshold_shift_V": 0.441, "largest_force_left_eV_per_angstrom": 0.112, "dopants": {"La": {"effective_coordination_number": 4.89, "oxygen_bond_angstrom": 2.39, "share_of_its_oxygens_on_Si": 0.37, "share_of_its_oxygens_on_Hf": 0.47}, "Pa": {"effective_coordination_number": 4.67, "oxygen_bond_angstrom": 2.153, "share_of_its_oxygens_on_Si": 0.36, "share_of_its_oxygens_on_Hf": 0.68}}, "Si_O_Si_bridges": 39, "oxygens_on_one_Si": 18, "O_O_bonds": 0}, "structure_from_the_learned_potentials": {"cell_angstrom": [10.5, 10.5, 30.0], "elements": "O Si O Si O O O O O O Si O Si O O O O Si O Si O O O Si O O Si O O O O Si Si Si O O Si O Si O O O O O O O Si Si Si O Si O Si Si O Si O O O O Si O Si Si O O O O O O Si O O Hf O O O O O O O Hf O O Hf O O Hf Hf Hf Hf O O O O O Hf O O O O O Hf O Hf Hf Hf O Hf O Hf Hf O O O Hf O Hf Hf O O O O Hf O O O O O O Hf O O Hf O O Hf O O Hf Hf O O O Pa O O O O La O La O O O O O O O O La O Pa La Pa Pa O O", "tags": "100011000101101101011011100110011111000111001110001001111000010000000100112112122211122211122211212112212121122112112112212212222112221121122211111111111111111111111111", "positions_angstrom": [[10.177, 3.615, 10.9], [8.499, 0.38, 6.556], [6.005, 5.307, 8.148], [9.253, 5.872, 7.091], [6.355, 1.634, 12.164], [6.773, 3.538, 10.219], [2.183, 1.842, 8.336], [8.112, 10.235, 7.999], [0.698, 2.908, 6.416], [6.106, 9.163, 9.638], [9.8, 2.844, 7.263], [2.439, 5.616, 10.949], [10.075, 2.123, 10.234], [5.594, 0.103, 7.529], [3.399, 0.469, 10.326], [6.603, 2.67, 18.77], [1.512, 9.627, 8.005], [7.778, 8.22, 12.246], [10.091, 1.973, 8.6], [9.239, 7.052, 9.947], [2.672, 2.961, 10.855], [7.318, 10.379, 5.544], [6.468, 1.134, 9.67], [3.635, 7.267, 14.605], [3.629, 7.651, 16.229], [7.854, 5.862, 6.258], [1.434, 7.113, 6.242], [10.3, 6.359, 15.565], [6.678, 7.018, 12.304], [1.994, 0.681, 5.976], [9.397, 4.352, 7.629], [1.76, 7.071, 10.884], [0.148, 8.79, 18.148], [2.342, 1.613, 9.969], [2.921, 8.143, 20.119], [4.568, 4.54, 12.136], [5.011, 2.874, 6.341], [5.503, 6.865, 6.041], [4.252, 7.87, 6.048], [8.489, 8.252, 10.744], [2.771, 8.09, 9.983], [0.864, 1.232, 10.598], [9.069, 6.907, 8.354], [4.816, 9.271, 5.333], [0.333, 7.088, 10.168], [4.304, 4.363, 9.586], [7.118, 2.034, 10.793], [2.5, 8.381, 8.397], [2.096, 2.129, 6.732], [8.59, 2.023, 6.533], [3.473, 4.356, 10.956], [5.71, 4.23, 5.76], [5.738, 3.947, 9.024], [9.304, 4.716, 11.717], [8.675, 1.612, 10.871], [6.754, 0.602, 13.388], [8.683, 5.691, 10.605], [1.685, 7.072, 7.861], [0.053, 6.23, 6.123], [9.991, 10.393, 6.25], [1.025, 9.971, 6.475], [8.028, 4.2, 12.619], [6.66, 10.376, 8.711], [6.28, 5.552, 6.547], [3.852, 8.416, 7.515], [5.303, 1.534, 5.459], [3.381, 3.003, 6.307], [5.571, 2.79, 7.885], [1.128, 8.597, 5.647], [10.182, 5.492, 12.868], [5.718, 0.02, 5.906], [2.946, 6.941, 5.556], [5.555, 0.701, 14.475], [6.156, 5.197, 13.111], [6.429, 9.201, 22.848], [8.29, 7.471, 19.801], [1.49, 4.397, 16.543], [6.427, 3.954, 22.849], [7.811, 3.794, 16.66], [8.18, 3.628, 24.66], [8.179, 8.879, 24.661], [4.677, 5.068, 23.142], [1.127, 5.471, 20.964], [0.889, 2.214, 19.902], [10.086, 0.883, 20.556], [9.928, 9.202, 22.844], [1.186, 1.186, 24.607], [8.178, 10.317, 23.134], [2.878, 6.25, 20.409], [2.831, 1.667, 20.569], [8.673, 3.182, 18.459], [9.931, 1.227, 22.653], [4.68, 1.186, 24.607], [2.925, 3.955, 22.85], [6.678, 8.097, 17.17], [10.115, 9.879, 19.207], [4.679, 10.316, 23.135], [4.567, 0.027, 21.089], [1.176, 3.626, 24.667], [4.688, 5.391, 20.892], [2.049, 0.873, 15.819], [6.428, 6.478, 22.658], [2.928, 7.732, 24.239], [8.517, 2.278, 20.277], [2.927, 2.479, 24.234], [4.919, 3.833, 19.131], [9.928, 2.481, 24.235], [7.553, 5.893, 14.774], [4.214, 9.493, 19.522], [1.174, 8.879, 24.661], [1.178, 5.066, 23.142], [9.801, 6.081, 20.251], [3.134, 0.604, 18.884], [2.93, 1.232, 22.647], [1.359, 0.103, 21.136], [0.278, 7.355, 13.764], [4.674, 3.626, 24.663], [6.551, 6.459, 20.487], [2.417, 9.534, 15.538], [9.931, 3.951, 22.848], [8.171, 1.189, 24.605], [9.902, 1.952, 17.559], [1.184, 6.438, 24.611], [1.177, 10.318, 23.134], [8.131, 5.218, 21.03], [2.933, 6.482, 22.655], [2.926, 9.206, 22.852], [9.928, 6.478, 22.657], [8.18, 6.438, 24.613], [9.726, 4.822, 18.751], [6.595, 1.384, 20.467], [6.426, 1.228, 22.649], [4.679, 8.876, 24.661], [6.429, 7.73, 24.239], [6.009, 0.09, 18.949], [8.053, 10.383, 20.914], [9.928, 7.734, 24.236], [5.748, 8.139, 19.781], [2.16, 6.561, 14.574], [6.426, 2.481, 24.232], [8.18, 5.068, 23.14], [4.678, 6.435, 24.617], [3.056, 5.902, 18.418], [4.898, 2.508, 20.696], [9.03, 4.498, 14.861], [10.082, 2.91, 14.839], [9.4, 8.912, 17.093], [8.076, 1.092, 14.133], [6.156, 3.678, 14.594], [5.955, 5.986, 16.55], [0.332, 7.296, 18.805], [9.675, 0.513, 15.604], [1.556, 8.892, 17.327], [8.998, 8.144, 13.296], [7.49, 0.754, 16.815], [0.728, 9.143, 14.698], [1.584, 7.771, 12.293], [4.742, 3.503, 17.095], [2.989, 3.404, 19.403], [4.857, 6.267, 14.339], [1.781, 2.382, 17.59], [3.62, 8.758, 13.953], [7.598, 9.178, 18.538], [4.626, 9.426, 11.24], [6.216, 2.182, 16.066], [1.582, 6.288, 16.914], [6.221, 5.431, 18.804], [6.891, 9.624, 12.592]]}, "structure_after_r2SCAN": {"cell_angstrom": [10.5, 10.5, 30.0], "elements": "O Si O Si O O O O O O Si O Si O O O O Si O Si O O O Si O O Si O O O O Si Si Si O O Si O Si O O O O O O O Si Si Si O Si O Si Si O Si O O O O Si O Si Si O O O O O O Si O O Hf O O O O O O O Hf O O Hf O O Hf Hf Hf Hf O O O O O Hf O O O O O Hf O Hf Hf Hf O Hf O Hf Hf O O O Hf O Hf Hf O O O O Hf O O O O O O Hf O O Hf O O Hf O O Hf Hf O O O Pa O O O O La O La O O O O O O O O La O Pa La Pa Pa O O", "tags": "100011000101101101011011100110011111000111001110001001111000010000000100112112122211122211122211212112212121122112112112212212222112221121122211111111111111111111111111", "positions_angstrom": [[10.317, 3.597, 10.847], [8.499, 0.38, 6.556], [6.005, 5.307, 8.148], [9.253, 5.872, 7.091], [6.438, 1.566, 12.161], [6.785, 3.531, 10.223], [2.183, 1.842, 8.336], [8.112, 10.235, 7.999], [0.698, 2.908, 6.416], [6.154, 9.147, 9.635], [9.8, 2.844, 7.263], [2.539, 5.594, 11.027], [10.135, 2.101, 10.222], [5.594, 0.103, 7.529], [3.445, 0.438, 10.281], [6.967, 2.436, 18.701], [1.512, 9.627, 8.005], [7.928, 8.148, 12.28], [10.091, 1.973, 8.6], [9.311, 7.011, 9.942], [2.746, 2.916, 10.883], [7.318, 10.379, 5.544], [6.5, 1.136, 9.663], [3.958, 7.233, 14.537], [4.029, 7.572, 16.165], [7.854, 5.862, 6.258], [1.434, 7.113, 6.242], [10.647, 6.148, 15.514], [6.867, 6.919, 12.346], [1.994, 0.681, 5.976], [9.397, 4.352, 7.629], [1.834, 7.031, 10.88], [0.488, 8.54, 18.01], [2.388, 1.594, 9.961], [3.347, 7.853, 20.001], [4.692, 4.461, 12.144], [5.011, 2.874, 6.341], [5.503, 6.865, 6.041], [4.252, 7.87, 6.048], [8.602, 8.216, 10.768], [2.81, 8.061, 9.969], [0.91, 1.195, 10.587], [9.069, 6.907, 8.354], [4.816, 9.271, 5.333], [0.408, 6.997, 10.16], [4.315, 4.365, 9.596], [7.163, 2.026, 10.783], [2.5, 8.381, 8.397], [2.096, 2.129, 6.732], [8.59, 2.023, 6.533], [3.551, 4.313, 11.001], [5.71, 4.23, 5.76], [5.738, 3.947, 9.024], [9.458, 4.687, 11.679], [8.726, 1.636, 10.874], [6.921, 0.543, 13.364], [8.763, 5.644, 10.6], [1.685, 7.072, 7.861], [0.053, 6.23, 6.123], [9.991, 10.393, 6.25], [1.025, 9.971, 6.475], [8.236, 4.097, 12.609], [6.66, 10.376, 8.711], [6.28, 5.552, 6.547], [3.852, 8.416, 7.515], [5.303, 1.534, 5.459], [3.381, 3.003, 6.307], [5.571, 2.79, 7.885], [1.128, 8.597, 5.647], [10.347, 5.463, 12.82], [5.718, 0.02, 5.906], [2.946, 6.941, 5.556], [5.763, 0.58, 14.504], [6.35, 5.049, 13.095], [6.837, 8.897, 22.74], [8.697, 7.184, 19.68], [2.072, 4.279, 16.376], [6.835, 3.651, 22.742], [8.158, 3.547, 16.578], [8.588, 3.324, 24.552], [8.587, 8.576, 24.553], [5.085, 4.765, 23.035], [1.526, 5.232, 20.834], [1.291, 1.945, 19.843], [10.496, 0.596, 20.447], [10.336, 8.899, 22.737], [1.594, 0.882, 24.5], [8.586, 10.014, 23.027], [3.295, 5.962, 20.308], [3.222, 1.383, 20.491], [9.03, 2.875, 18.351], [10.339, 0.924, 22.546], [5.088, 0.882, 24.499], [3.333, 3.652, 22.742], [7.043, 7.914, 17.118], [10.503, 9.547, 19.155], [5.087, 10.012, 23.028], [4.951, -0.274, 20.981], [1.584, 3.322, 24.56], [5.106, 5.117, 20.804], [2.31, 0.748, 15.772], [6.836, 6.175, 22.55], [3.336, 7.428, 24.132], [8.905, 1.977, 20.174], [3.335, 2.176, 24.127], [5.29, 3.581, 19.1], [10.336, 2.178, 24.128], [7.785, 5.734, 14.769], [4.612, 9.232, 19.401], [1.582, 8.576, 24.554], [1.586, 4.763, 23.035], [10.2, 5.786, 20.107], [3.549, 0.37, 18.773], [3.338, 0.929, 22.54], [1.759, -0.191, 21.026], [0.442, 7.304, 13.783], [5.082, 3.322, 24.556], [6.967, 6.196, 20.389], [2.677, 9.444, 15.439], [10.339, 3.648, 22.741], [8.579, 0.886, 24.497], [10.334, 1.676, 17.529], [1.592, 6.135, 24.504], [1.585, 10.015, 23.027], [8.542, 4.941, 20.916], [3.341, 6.178, 22.548], [3.334, 8.903, 22.745], [10.336, 6.174, 22.55], [8.588, 6.134, 24.506], [10.139, 4.478, 18.656], [6.968, 1.117, 20.37], [6.834, 0.925, 22.541], [5.087, 8.572, 24.553], [6.837, 7.426, 24.132], [6.402, -0.158, 18.848], [8.422, 10.078, 20.758], [10.336, 7.431, 24.129], [6.182, 7.896, 19.691], [2.438, 6.628, 14.541], [6.834, 2.177, 24.125], [8.588, 4.764, 23.032], [5.086, 6.132, 24.51], [3.535, 5.665, 18.289], [5.274, 2.219, 20.63], [9.292, 4.381, 14.798], [10.398, 2.821, 14.824], [9.732, 8.742, 16.996], [8.216, 1.13, 14.104], [6.365, 3.573, 14.603], [6.163, 5.879, 16.529], [0.694, 7.008, 18.593], [9.952, 0.45, 15.484], [1.89, 8.668, 17.188], [9.157, 8.09, 13.329], [7.885, 0.647, 16.784], [0.955, 9.119, 14.629], [1.671, 7.762, 12.276], [4.999, 3.18, 17.113], [3.349, 3.209, 19.44], [5.098, 6.151, 14.299], [2.173, 2.281, 17.551], [3.935, 8.702, 13.847], [7.997, 8.942, 18.511], [4.686, 9.412, 11.23], [6.527, 2.022, 16.042], [2.036, 6.14, 16.81], [6.606, 5.172, 18.716], [7.06, 9.565, 12.597]]}, "run_times": ["melt and quench of 2 cells with the learned potential PET-MAD, 64 runs (168 atoms): 1,933 to 6,230 s each on 4 vCPUs (AMD EPYC, Intel Xeon).", "r²SCAN relaxation, 128 runs (168 atoms): 371 to 2,107 s each on 16 vCPUs (AMD EPYC, Intel Xeon).", "HSE06 single point, 4 runs (168 atoms): 621 to 896 s each on 16 vCPUs (AMD EPYC, Intel Xeon)."]}